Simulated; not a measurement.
{"formula": "Ni3MnCr2(PO4)6", "space_group": "R3", "property": "effective masses", "method": {"name": "r²SCAN+U without spin–orbit coupling or phonons, as the bare bands' conductivity masses, averaged over each edge's carriers at 300 K", "program": "The DFT code and BoltzTraP2 26.3.1", "known_error": "Our tests don't cover masses that fail their checks, or that are from a gap under 0.1 eV."}, "notes": ["Carrier masses, by BoltzTraP2 on the DFT code's bands in r²SCAN+U without spin–orbit coupling, whose gap is 0.07 eV. They are averaged over the carriers in all of a band edge's valleys at 300 K, with one relaxation time. Below, k is in the reciprocal axes of the conventional cell. The figures in these notes are only a guide, and aren't given as values.", "These masses can depend strongly on the U, and with the same U two codes differed by a quarter in one of our tests. Real carriers in such a crystal may hop as small polarons, which are left out.", "The remaining notes are on the crystal's structure and ground state.", "In our tests on oxides, the gap in r²SCAN with a U missed measured ones by 0.5 eV on average, and was about as often too wide as too narrow.", "r²SCAN+U can choose the wrong magnetic order, or give one to a crystal that really has none."], "caution": "Some of these results are doubtful; see the notes after them.", "structure": {"cell": {"a": 8.467, "c": 19.877}, "sites": [["Ni", "3a", 0, 0, 0], ["Ni", "3a", 0, 0, 0.2193], ["Ni", "3a", 0, 0, 0.5037], ["Mn", "3a", 0, 0, 0.7179], ["Cr", "3a", 0, 0, 0.3622], ["Cr", "3a", 0, 0, 0.8598], ["P", "9b", 0.0008, 0.7024, 0.1084], ["P", "9b", 0.042, 0.3714, 0.2773], ["O", "9b", 0.0144, 0.1975, 0.6737], ["O", "9b", 0.0065, 0.8318, 0.4325], ["O", "9b", 0.0007, 0.797, 0.1723], ["O", "9b", 0.0126, 0.8411, 0.7855], ["O", "9b", 0.1326, 0.6709, 0.7123], ["O", "9b", 0.1658, 0.4482, 0.2169], ["O", "9b", 0.1579, 0.4919, 0.9602], ["O", "9b", 0.1708, 0.4747, 0.5941]], "relaxed_in": "r²SCAN+U (U = 2.4 eV on Ni, 1.7 eV on Mn and 1 eV on Cr)", "starting_structure": "a calculated one from the Alexandria database"}, "values": {"electron_mass_mₑ": null, "hole_mass_mₑ": null}, "ground_state": {"method": "r²SCAN+U", "program": "dft", "energy_above_hull_meV_per_atom": 119, "magnetic_order": "ferrimagnetic", "kind_of_order_is_decided_in_this_method": false}, "notes_on_the_results": {"notes": ["Electrons, whose edge lies at the zone-boundary point k = (0.5, 0, 0.5): 16.9 mₑ in the ab plane and 8.22 along c, with a harmonic mean of 12.5. Their density-of-states mass, that of one band with both spins which would hold as many carriers as all their valleys do, is 10.7 mₑ. At the edge's own wavevector, the next band of its spin lies 0.17 eV higher. Among the states within 0.1 eV of the edge, that vertical distance falls to zero. The other spin's edge lies about 1.41 eV higher.", "Holes, whose edge lies at the zone-boundary point k = (0, 0.5, 1): 4.20 mₑ in the ab plane and 11.9 along c, with a harmonic mean of 5.35. Their density-of-states mass, that of one band with both spins which would hold as many carriers as all their valleys do, is 6.40 mₑ. At the edge's own wavevector, the next band of its spin lies 0.22 eV lower. Among the states within 0.1 eV of the edge, that vertical distance falls to about 0.14 eV. The other spin's edge lies about 0.32 eV lower.", "With a gap under 0.1 eV the masses are unsure, since a slight error in the levels could close it, or change a light mass greatly.", "The remaining notes are on the crystal's structure and ground state.", "The magnetic order is undecided, since the lowest states are too close to rank with confidence."]}, "run_times": {"this_property": ["r²SCAN+U single point with band energies, 6 runs (36 atoms, 6×6×6 k-mesh, spin-polarised): from 2.0 min (bands at 185 k-points) to 13 min (bands at 320 k-points) on 16 vCPUs, summing to 29 min.", "BoltzTraP2, band interpolation and Boltzmann transport (36 atoms, 8 bands, 301 irreducible k-points): 5 s on 4 vCPUs (Intel Xeon).", "Together these used 7.8 vCPU-hours."]}}